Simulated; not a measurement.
{"formula": "BeSnAsP", "space_group": "I2_12_12_1", "property": "Bader charges", "method": {"name": "r²SCAN, with Bader's analysis of the density", "program": "our DFT code", "known_error": "In our tests on over 100 crystals, our DFT code's and VASP's mean charges of an element differed by 0.01 e in the median, and by about 0.3 e at most, in perchlorates, where our DFT code's match a calculation with all the electrons."}, "notes": ["A Bader charge is not an oxidation state: in a salt it's usually smaller, and in an alloy it also counts how the atoms share the space.", "Our own script averages the atoms' charges, and gives any maximum of the density on a bond between two like atoms of a non-metal or metalloid to those atoms.", "The values leave out spin–orbit coupling."], "values": {"mean_charges_e": {"Be": 1.59, "Sn": 0.9, "As": -1.16, "P": -1.34}, "mean_basin_volumes_Å3": {"Be": 2.5, "Sn": 22.5, "As": 30.0, "P": 29.0}}, "structure": {"cell": {"a": 5.509, "b": 5.508, "c": 11.087}, "sites": [["Be", "4c", 0, 0.25, 0.1321], ["Sn", "4c", 0, 0.25, 0.6268], ["As", "4b", 0.25, 0.443, 0], ["P", "4a", 0.2026, 0, 0.25]], "relaxed_in": "r²SCAN", "starting_structure": "a calculated one from the Open Quantum Materials Database"}, "ground_state": {"method": "r²SCAN", "program": "our DFT code", "energy_above_hull_meV_per_atom": 8, "magnetic_order": "none"}, "notes_on_the_results": {"notes": ["The remaining notes are on the crystal's structure and ground state.", "At its size, the gap in r²SCAN is typically 20 to 40% too narrow, by our tests, and can be under half the real one."]}, "run_times": {"this_property": ["Our DFT code, r²SCAN single point with Bader charges (8 atoms, 245 k-points): 22 s on 4 vCPUs (AMD EPYC)."]}}